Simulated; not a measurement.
{"formula": "Rb3Cu2NiCl9", "space_group": "P-3m1", "property": "electric field gradients and quadrupole couplings", "method": {"name": "r²SCAN+U (U = 3 eV on Cu and 2.4 eV on Ni)", "program": "our DFT code", "known_error": "In our tests on 74 crystals, none a known magnet or with a U, 83 quadrupole couplings lay typically 10% from the measured ones, but small ones can be far off, and in four salts with nearly degenerate d orbitals Fe's Mössbauer splittings were mostly 1.6 to 3 times too large."}, "notes": ["The gradients are for atoms at rest. Vzz is the tensor's principal value of largest size. A coupling is the size of eQVzz/h, for the isotope's tabulated quadrupole moment Q (Stone, IAEA, INDC(NDS)-0833, 2021). A site's number counts its element's sites in the structure's order.", "The gradient at Ni is less sure than the known error says. In our repeats of gradients over 0.3 × 10²¹ V/m² that passed our other checks, our DFT code's and VASP's sizes differed by over a quarter at 17 of 48 sites of Ni and 12 of 44 of Ir, against 4% of all others.", "The gradients are those of the magnetic state, whose order, uneven filling of the orbitals or slight distortion can give a site a gradient or an asymmetry that the structure's symmetry forbids. Where it makes a site's atoms differ, the largest is given. An NQR line leaves out the hyperfine field of that order, which would split it.", "The remaining notes are on the crystal's structure and ground state.", "r²SCAN+U can choose the wrong magnetic order, or give one to a crystal that really has none."], "caution": "Some of these results are doubtful; see the notes after them.", "values": {"sites": {"Rb1": {"Vzz_1e21_V_per_m2": -0.07, "asymmetry": 0.0, "isotope": "87Rb", "quadrupole_coupling_size_MHz": 0.242, "highest_NQR_line_MHz": 0.121}, "Rb2": {"Vzz_1e21_V_per_m2": 0.0}, "Cu": {"Vzz_1e21_V_per_m2": 0.05, "asymmetry": 0.0, "Vzz_axis": "along c", "isotope": "63Cu", "quadrupole_coupling_size_MHz": 0.247, "highest_NQR_line_MHz": 0.123}, "Ni": {"Vzz_1e21_V_per_m2": 0.01}, "Cl1": {"Vzz_1e21_V_per_m2": 20.4, "asymmetry": 0.01, "isotope": "35Cl", "quadrupole_coupling_size_MHz": 40.4, "highest_NQR_line_MHz": 20.2}, "Cl2": {"Vzz_1e21_V_per_m2": 18.5, "asymmetry": 0.0, "isotope": "35Cl", "quadrupole_coupling_size_MHz": 36.6, "highest_NQR_line_MHz": 18.3}}}, "structure": {"cell": {"a": 6.885, "c": 8.418}, "sites": [["Rb", "1a", 0, 0, 0], ["Rb", "2d", "1/3", "2/3", 0.3336], ["Cu", "2d", "1/3", "2/3", 0.8356], ["Ni", "1b", 0, 0, 0.5], ["Cl", "3e", 0.5, 0, 0], ["Cl", "6i", 0.1652, 0.8348, 0.6652]], "relaxed_in": "r²SCAN+U (U = 3 eV on Cu and 2.4 eV on Ni)", "starting_structure": "a calculated one from the Alexandria database"}, "ground_state": {"method": "r²SCAN+U", "program": "our DFT code", "energy_above_hull_meV_per_atom": 61, "magnetic_order": "ferrimagnetic"}, "notes_on_the_results": {"notes": ["At Cu, a coarser mesh of k-points changes the gradient by 13%.", "By Löwdin's projections, Cu's d orbitals hold 9.55 electrons, and dxy + dx²−y² − (dxz + dyz)/2 − dz² is 0.00, with z along the axis of Vzz. These counts move charge from anions to cations, so they compare only between sites with like neighbours, and to about 0.03 electron. A positive imbalance makes Vzz more positive, but uneven p orbitals, which aren't counted, often outweigh it.", "At Rb2, Vzz is under 0.005 in size, and is counted as zero.", "At Rb1, Ni, Cl1 and Cl2, a coarser mesh of k-points may change the gradient by up to a quarter, or by 0.04 × 10²¹ V/m² where it is small.", "At Ni the asymmetry comes out as 0.00, and 61Ni's coupling and highest NQR line as 0.032 and 0.016 MHz. Only Vzz is given as a value, and it shows only that the gradient is near zero, since in a metal so small a one may be mostly the k-mesh's noise.", "The remaining notes are on the crystal's structure and ground state.", "The electrons with a U may settle in several states, and this is the lowest that a search found in this cell.", "The ground state's Fermi level lies about 1.0 eV below a gap of about 1.2 eV, with 2 holes between them for every 15 atoms.", "The crystal comes out as a metal with its U, which suits insulators: a U favours moments, and an order of charges or orbitals that would open a gap can be missed."]}, "run_times": {"this_property": ["Our DFT code, r²SCAN+U single point with electric field gradients, 2 runs (15 atoms, spin-polarised): 32 s (288 k-points) and 71 s (800 k-points) on 16 vCPUs (Intel Xeon).", "Our DFT code, r²SCAN+U single point (15 atoms, 392 k-points, spin-polarised): 64 s on 16 vCPUs (Intel Xeon).", "Together these used 45 vCPU-minutes."]}}